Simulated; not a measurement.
{"formula": "SrCa2LaIr", "space_group": "P4/mmm", "property": "surface energy and work function", "of": {"face": "(1 1 0)", "terminations": ["SrLaIr, with 2 Ca at 2.05 Å beneath it as cut", "2 Ca, with SrLaIr at 2.05 Å beneath it as cut"]}, "method": {"name": "r²SCAN on a slab", "program": "dft", "known_error": "In our r²SCAN tests, work functions were 0.2 eV too low on average and up to 0.7 (37 faces of 16 crystals), and five elements' mean surface energies within 21% of measurement; compounds' are untested."}, "notes": ["The surface stress is rough: in our test on one face of a metal, it went from 0.8 to 1.9 N/m with the mesh and the thickness.", "The cut breaks 8.9 Sr–Ca (4.00 Å), 4.4 Ca–Ir (2.90 Å) and 4.4 Sr–La (4.09 Å) bonds per nm², for the two new faces together.", "The slab's two sides differ, so its energy and stress are their means, and any pair of numbers is in the order of the terminations.", "The slab is bare and stoichiometric. A learned potential (PET-OMat) chose its cut and starting positions, from which r²SCAN relaxed it, with its middle held. A reconstruction may have been missed, and no other thickness was tried.", "The values leave out spin–orbit coupling."], "caution": "Some of these results are doubtful; see the notes after them.", "values": {"mean_surface_energy_J_per_m2": 0.74, "work_function_eV": [2.81, 2.61], "mean_tensile_surface_stress_averaged_over_directions_N_per_m": 0.6, "outer_atoms_move_out_from_slab_middle_A": [{"La": -0.02, "Ir": -0.15, "Sr": 0.15}, {"Ca": -0.06}]}, "structure": {"cell": {"a": 5.791, "c": 5.519}, "sites": [["Sr", "1a", 0, 0, 0], ["Ca", "2e", 0, 0.5, 0.5], ["La", "1c", 0.5, 0.5, 0], ["Ir", "1d", 0.5, 0.5, 0.5]], "relaxed_in": "r²SCAN", "starting_structure": "a calculated one from the Alexandria database", "slab": {"atoms": 20, "thickness_A": 16.4, "surface_cell": {"a": 5.52, "b": 8.19, "gamma": 90.0}}}, "ground_state": {"method": "r²SCAN", "program": "dft", "energy_above_hull_meV_per_atom": 28, "magnetic_order": "none"}, "notes_on_the_results": {"notes": ["Another cut of this face, which the learned potential puts about as low or lower, wasn't calculated to the end or failed a check."]}, "run_times": {"this_property": ["The learned potential PET-OMat, first guess at the structure, which DFT may not use (5 atoms): 11 s on 4 vCPUs (AMD EPYC).", "The learned potential PET-OMat, screening and relaxations of candidate slabs, 4 runs (at most 112 atoms): from 25 s (1 face) to 5.6 min (12 faces) on 16 vCPUs, summing to 7.2 min.", "r²SCAN relaxation in a fixed cell, 5 runs (cell with vacuum): from 19 s (15 atoms, 49 k-points, 4 steps) to 2.2 min (30 atoms, 28 k-points, 6 steps) on 16 vCPUs, summing to 5.7 min.", "r²SCAN single point, 7 runs: from 21 s (15 atoms, 100 k-points, cell with vacuum) to 2.2 min (30 atoms, 50 k-points, cell with vacuum) on 16 vCPUs, summing to 6.3 min.", "r²SCAN single point, 3 runs (5 atoms): from 31 s (1,200 k-points) to 67 s (1,120 k-points) on 4 vCPUs (Intel Xeon), summing to 2.5 min.", "Together these used 5.3 vCPU-hours.", "These runs were for 5 cuts of its faces together."]}}